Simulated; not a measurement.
{"formula": "Ca3SiO4Cl2", "space_group": "P2_1/c", "property": "relaxed structure and formation energy", "method": {"name": "r²SCAN", "program": "dft", "known_error": "On oxides and halides in our tests, it missed measured formation enthalpies by 0.07 eV per atom and volumes by 1% on average. Its competing phases and elements may have used any of our builds. Put on one zero, their energies agreed within 0.13 meV per atom in nine of ten, but about one magnetic run in fifty ended in another state."}, "notes": ["A learned potential took the relaxation's first steps, and DFT finished it. No distortion of lower symmetry was looked for, except any that an order of spins or orbitals brings, so the crystal may be unstable against one.", "The hull is built from a list of measured and predicted phases of these elements, in the same method. Most of those were relaxed by a learned potential and then loosely by DFT, which in a few left the potential's cell as it was.", "A label such as Ca1 counts that element's sites, in the structure's order.", "The formation energy is relative to fcc Ca, diamond Si, O₂ molecules and Cl₂ molecules.", "A real form can lie above another if it is made at high pressure or temperature. DFT can also misrank two forms, as r²SCAN puts rutile above anatase, and hcp Co above bcc.", "The gap in r²SCAN is typically 20 to 30% too narrow, by our tests."], "values": {"formation_energy_eV_per_atom": -3.157, "energy_above_hull_meV_per_atom": 9, "cohesive_energy_eV_per_atom": 5.64, "band_gap_eV": 5.45, "gap_is_direct": false, "least_direct_gap_eV": 5.46, "density_g_per_cm3": 2.86, "volume_Å3_per_atom": 16.43, "magnetic_order": "none", "dimensions_of_bonding": 3, "is_polar": false, "nearest_neighbours_Å": {"Si–O": 1.62, "Ca–O": 2.22, "Ca–Cl": 2.77}, "neighbours": {"Ca1": "4 O at 2.33 to 2.46 Å, 4 Cl (1 at 2.77 and 3 at 3.21 to 3.37 Å) and 2 Si at 2.96 and 2.97 Å [1 more Cl at 3.54 Å]", "Ca2": "3 O (1 at 2.22 and 2 at 2.28 Å) and 4 Cl at 2.87 to 3.13 Å", "Ca3": "5 O at 2.34 to 2.50 Å, 3 Cl (1 at 2.90, 1 at 3.13 and 1 at 3.52 Å) and 2 Si at 3.06 and 3.08 Å [1 more Cl at 3.94 Å]", "Si": "4 O (1 at 1.62, 2 at 1.63 and 1 at 1.64 Å) [SiO₄ tetrahedron, angles 105 to 117°]", "O1, O2, O3 and O4": "1 Si at 1.62 to 1.64 Å and 3 Ca at 2.22 to 2.50 Å", "Cl1": "5 Ca at 2.77 to 3.29 Å", "Cl2": "6 Ca at 2.87 to 3.52 Å"}, "shortest_distances_of_other_pairs_Å": {"Ca–Ca": 3.54}, "lowest_mixture_of_other_formulas": [{"formula": "Ca2SiO4", "space_group": "Pnma", "share_of_atoms": 0.7, "formation_energy_eV_per_atom": -3.327, "structure_is_from": "the Materials Project"}, {"formula": "CaCl2", "space_group": "Pbcn", "share_of_atoms": 0.3, "formation_energy_eV_per_atom": -2.74, "structure_is_from": "the Materials Project"}], "energy_above_that_mixture_meV_per_atom": -6}, "measured": ["Measured at 298 K: a = 5.912 Å, b = 10.201 Å, c = 10.989 Å and β = 90.34° (Kim et al., The Journal of Physical Chemistry C, 2014; COD 1516456). The relaxed volume is 0.9% smaller. In the measured cell, the relaxed fractional coordinates put every atom within 0.08 Å of its measured place.", "Measured: volume 17.48 Å³/atom (diffraction).", "Measured: volume 17.10 Å³/atom (diffraction)."], "structure": {"cell": {"a": 5.892, "b": 10.183, "c": 10.95, "beta": 90}, "sites": [["Ca", "4e", 0.0682, 0.2082, 0.1195], ["Ca", "4e", 0.2521, 0.554, 0.1188], ["Ca", "4e", 0.4317, 0.6141, 0.6242], ["Si", "4e", 0.4316, 0.7396, 0.3707], ["O", "4e", 0.266, 0.7256, 0.9857], ["O", "4e", 0.2653, 0.7151, 0.2547], ["O", "4e", 0.3887, 0.1481, 0.6717], ["O", "4e", 0.4218, 0.1114, 0.0855], ["Cl", "4e", 0.0484, 0.0543, 0.8553], ["Cl", "4e", 0.2252, 0.1043, 0.3994]], "relaxed_in": "r²SCAN", "before_relaxation": {"source": "a measured one from the Crystallography Open Database", "space_group": "P2_1/c", "cell": {"a": 5.912, "b": 10.201, "c": 10.989, "beta": 90.34}, "sites": [["Ca", "4e", 0.066, 0.2077, 0.1259], ["Ca", "4e", 0.258, 0.5544, 0.1167], ["Ca", "4e", 0.4332, 0.6147, 0.6234], ["Si", "4e", 0.4314, 0.7399, 0.3701], ["O", "4e", 0.2712, 0.7255, 0.9821], ["O", "4e", 0.2752, 0.715, 0.2517], ["O", "4e", 0.3906, 0.1471, 0.6725], ["O", "4e", 0.4289, 0.1112, 0.0833], ["Cl", "4e", 0.0479, 0.0575, 0.8554], ["Cl", "4e", 0.2244, 0.1032, 0.3982]]}}, "notes_on_the_results": {"notes": ["Through its 4 O and 4 Cl, Ca1 shares faces with 2 Ca, edges with 6 Ca and 2 Si, and corners with 8 Ca. Through its 3 O and 4 Cl, Ca2 shares faces with 2 Ca, edges with 5 Ca, and corners with 9 Ca and 3 Si. Through its 5 O and 3 Cl, Ca3 shares faces with 2 Ca, edges with 5 Ca and 2 Si, and corners with 7 Ca and 1 Si. Through its 4 O, Si shares edges with 4 Ca, and corners with 4 Ca.", "The crystal lies 9 meV per atom above another structure of this formula, a measured one (COD 2106044) in space group P2_1/c too but with its atoms arranged differently. That structure has a formation energy of −3.166 eV per atom and 17.3 Å³ per atom, and is listed with 40 atoms in its primitive cell. On its own mesh of k-points, that structure's gap is 5.1 eV in r²SCAN.", "No moments survive from a start with parallel spins.", "The band gap is indirect, from a point near k = (0.49, 0.31, 0) to Γ. The least direct gap lies at Γ. Here k is in the reciprocal axes of the conventional cell."]}, "run_times": {"relaxation_and_ground_state": ["The learned potential PET-MAD, first guess at the structure, which DFT may not use (40 atoms): 16 s on 4 vCPUs (AMD EPYC).", "r²SCAN single point, 2 runs (40 atoms): 13 s (16 k-points, spin-polarised) and 16 s (60 k-points) on 16 vCPUs (AMD EPYC).", "r²SCAN relaxation (40 atoms, 16 k-points, 5 steps): 17 s on 16 vCPUs (AMD EPYC).", "r²SCAN single point with band energies, 3 runs (40 atoms, 16 k-points): from 16 s (bands at 15 k-points) to 40 s (bands at 69 k-points) on 16 vCPUs (AMD EPYC), summing to 73 s.", "Together these used 33 vCPU-minutes."]}}